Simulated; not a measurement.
{"step": "CC(O)CC(O)O* → OC(O)CCO* + C*", "face": "Ir(100)", "about": "Part of a network of reactions for the thermal atomic layer deposition of Ir on itself. The slab was cut from the crystal at rev-vdW-DF2's lattice (a = 3.859 Å), and is 7.7 Å thick, with its lowest 60% of atoms held. In rev-vdW-DF2 its surface energy is 22% above that of the lowest face that was tried, (111). In rev-vdW-DF2's tests of this slab with Cl, CO and an adatom, a finer k-mesh than the energies' moved an energy of adsorption by up to 0.009 eV (0.5%), a wider cell (where the site was the same) by 0.02 eV (0.9%), and more held layers by 0.06 eV (3.3%), where the percentages are of those energies' mean size. This face is as it was cut. A real clean Ir(100) takes on a denser, nearly hexagonal top layer, which many adsorbates undo, and which wasn't calculated.", "method": "Plane-wave PAW DFT in our DFT code. rev-vdW-DF2 made the structures and vibrations, from starts that learned potentials proposed, and r²SCAN+rVV10, optB88-vdW and RPBE are single points on those structures. optB88-vdW is close kin to rev-vdW-DF2, so their agreement shows little, and RPBE has no dispersion, so it binds large fragments too weakly. A star marks what is adsorbed. Each fragment is alone in its cell on a clean face, where a film that grows is crowded and rough. Energies are electronic, with no zero-point energy unless they say so. The slab is Ir80, with its lowest 48 atoms held, in a cell of 1.19 nm² by 25 Å, with a dipole correction. Its k-mesh is 2×2 shifted for structures and 3×3 shifted for energies, which are extrapolated from a Gaussian smearing of 0.2 eV. Each energy had a search for lower electronic states. rev-vdW-DF2's also tested for a magnet, and the other methods have spin only where it found one. Wavenumbers are with the slab held still, so by the reduced mass the stretch of a bond to one of its atoms is too low, by up to about half where that atom is much the lighter. Reactants and products are each at their lowest found, and apart, from runs that aren't among those timed here. Atoms count as bonded within 1.22 times the sum of their covalent radii plus 0.1 Å, and hollows of different stacking aren't told apart.", "search": "The learned potential PET-MAD began 18 scans and 40 guesses with the bonds half made, and refined the lowest, which it also tried at 24 other places. Another learned potential climbed from 32 copies of the lowest tops. DFT tried 3 of the lowest paths, and a lower one may exist. Moves between sites and conformers are taken to be faster than the step. One calculator jumped between all these structures, which is the likely cause of any warning on its trajectory's energy.", "known_errors": ["Against 15 barriers of small molecules on Ru, Rh, Ir and NiAl, derived from measurements (three are those of functionals that match molecular beams, one of them RPBE), the mean absolute error was 0.41 eV (46% of the mean size) in rev-vdW-DF2, 0.50 (55%) in r²SCAN+rVV10, 0.35 (39%) in optB88-vdW and 0.16 (18%) in RPBE. On average rev-vdW-DF2 put the 7 from the gas 0.56 eV (77%) too low, the 5 splittings on the surface 0.29 eV (31%) too low and the 3 recombinations 0.28 eV (22%) too high. In rev-vdW-DF2, 29 differences between them of over 0.2 eV (0.87 on average) were 58% off, and 86% had the right sign. So rev-vdW-DF2 missed our pass mark (0.2 eV and 25%, with differences under 50% off and 85% right in sign). RPBE met it. Trends between faces are barely tested. No measured case had a halogen, a precursor or a large ligand, or was on Mo or a silicide.", "No measured case had B, Si, P, a bare cluster or a C–C scission, and the error in an energy of formation grows with each atom.", "A random 162 steps were searched again on PET-MAD alone, about three times as hard and from another seed. In rev-vdW-DF2 its top was over 0.1 eV lower (about 14% of a typical barrier) in 24, and that much higher in 11. Only 10 of the lower ones were converged saddles that lead to the products, and those were at most 0.5 eV lower.", "As a test of the program alone, VASP made r²SCAN+rVV10 single points on the same structures for 1099 steps of smaller fragments without spin. Its barriers differed from our DFT code's by a mean 0.004 eV (0.6% of their mean size), and by at most 0.03."], "outcome": "The top is a saddle that was converged on DFT's forces, with a negative curvature along its mode. DFT relaxations from its two sides gave the structures before and after it. Those could stop at 0.05 eV/Å, so either may be a shelf and no true minimum.", "top_above_the_reactants_eV": {"rev-vdW-DF2": 0.98, "r²SCAN+rVV10": 0.96, "optB88-vdW": 0.94, "RPBE": 1.0, "range": "0.06 eV, 6% of their mean size (0.04 eV without RPBE)"}, "reaction_energy_eV": {"rev-vdW-DF2": -0.26, "r²SCAN+rVV10": -0.35, "optB88-vdW": -0.22, "RPBE": -0.29, "range": "0.13 eV, 46% of their mean size (0.13 eV without RPBE)", "signs": "agree"}, "rates": {"about": "By transition-state theory, at kT/h over the highest in free energy of the top and the two sides, with no tunnelling, diffusion or count of equivalent paths. Where two fragments meet, a constant is per site, and is to be multiplied by both coverages. The adsorbate's atoms vibrate harmonically on a rigid slab, with imaginary modes and those under 50 cm⁻¹ raised to that, which understates the entropy of what is loosely bound.", "°C": [200, 300, 400], "forward": {"rev-vdW-DF2_zero_point_change_to_the_top_eV": -0.05, "rev-vdW-DF2_prefactor_over_the_top_at_300_°C_per_s": "2.4e+13", "log10_rate_constant_per_s": {"rev-vdW-DF2": [3.3, 5.1, 6.4], "r²SCAN+rVV10": [3.6, 5.4, 6.6], "optB88-vdW": [3.7, 5.5, 6.7], "RPBE": [3.1, 5.0, 6.3], "range": [0.6, 0.5, 0.4], "range_without_RPBE": [0.4, 0.4, 0.3]}}, "backward": {"rev-vdW-DF2_zero_point_change_to_the_top_eV": -0.01, "rev-vdW-DF2_prefactor_over_the_top_at_300_°C_per_s": "3.7e+12", "log10_rate_constant_per_s": {"rev-vdW-DF2": [-0.6, 1.7, 3.3], "r²SCAN+rVV10": [-1.3, 1.1, 2.8], "optB88-vdW": [0.2, 2.4, 3.9], "RPBE": [-1.1, 1.3, 3.0], "range": [1.5, 1.3, 1.1], "range_without_RPBE": [1.5, 1.3, 1.1]}}}, "in_rev-vdW-DF2": {"apart": {"CC(O)CC(O)O*": "C to 2 Ir (×2); O to 2 Ir", "C*": "C to 4 Ir", "OC(O)CCO*": "C to 2 Ir; O to 2 Ir"}, "along_the_path": {"before": {"eV_against_the_top_on_the_structures_mesh": -1.0, "parting_C1–C2_Å": 1.51, "bonded": "C to 2 Ir (×2); O to 2 Ir"}, "top": {"eV_against_the_top_on_the_structures_mesh": 0.0, "parting_C1–C2_Å": 2.32, "bonded": "C to 2 Ir (×2); O to 2 Ir"}, "after": {"eV_against_the_top_on_the_structures_mesh": -1.19, "parting_C1–C2_Å": 3.7, "bonded": "C to 4 Ir; C to 2 Ir; O to 2 Ir"}}, "at_the_top": {"bonds_to_the_slab_Å": {"C1–Ir(s)": [1.85, 1.85], "C4–Ir(s)": [2.12, 2.12], "O7–Ir(s)": [2.13, 2.13]}, "own_bonds_Å": {"C2–O3": 1.16, "C2–C4": 1.41, "C4–C5": 1.53, "C5–O6": 1.2, "C5–O7": 1.39}, "bader_charge_e": -1.01, "bader_charges_e": {"C1": -0.4, "C2": 1.06, "O3": -1.0, "C4": -0.15, "C5": 1.52, "O6": -1.07, "O7": -0.96}, "work_function_eV": {"clean": 5.81, "with_it": 6.11}, "d_band_centre_of_the_bonded_atoms_when_clean_eV": -2.02, "largest_move_of_a_slab_atom_Å": 0.19, "wavenumbers_cm-1": "301i 31 51 118 219 258 266 280 351 361 472 548 641 676 691 718 866 925 1033 1725 2013", "structure_Å": "C1 0.00 0.00 1.22; C2 0.00 1.87 2.59; O3 -0.01 1.42 3.65; C4 0.00 2.92 1.64; C5 0.00 4.24 2.41; O6 0.00 4.35 3.61; O7 0.00 5.37 1.60; Ir(s) 1.50 0.02 0.14; Ir(s) -1.50 0.02 0.14; Ir(s) 1.40 2.78 0.06; Ir(s) -1.40 2.78 0.06; Ir(s) 1.44 5.51 0.04; Ir(s) -1.44 5.51 0.04"}}, "run_times": ["a search for a fragment's poses with the learned potential PET-MAD (87 atoms): 1,565 s on 16 vCPUs (Intel Xeon).", "a search for a step's saddles with the learned potential PET-MAD (87 atoms): 959 s on 16 vCPUs (AMD EPYC).", "rev-vdW-DF2 search for a saddle and its ends in our DFT code, with the learned potential PET-MAD choosing the steps, 2 runs (87 atoms): 439 to 926 s each on 16 vCPUs (AMD EPYC, Intel Xeon).", "rev-vdW-DF2 relaxation of a slab in our DFT code (80 atoms): 58 s on 16 vCPUs (Intel Xeon).", "rev-vdW-DF2 single point on a slab in our DFT code, with a search for lower electronic states, 3 runs (80 to 87 atoms): 29 to 641 s each on 16 vCPUs (AMD EPYC).", "r²SCAN+rVV10 single point on a slab in our DFT code, with a search for lower electronic states, 2 runs (80 to 87 atoms): 193 to 398 s each on 16 vCPUs (AMD EPYC, Intel Xeon).", "optB88-vdW single point on a slab in our DFT code, with a search for lower electronic states, 2 runs (80 to 87 atoms): 49 to 113 s each on 16 vCPUs (AMD EPYC).", "RPBE single point on a slab in our DFT code, with a search for lower electronic states, 2 runs (80 to 87 atoms): 56 to 113 s each on 16 vCPUs (AMD EPYC, Intel Xeon).", "searches for saddles and their ends with a learned potential, and not DFT (87 atoms): 19 s on one shared H100.", "rev-vdW-DF2 force constants of an adsorbate by finite differences in our DFT code, 2 runs (87 atoms): 612 to 1,318 s each on 16 vCPUs (AMD EPYC, Intel Xeon)."]}